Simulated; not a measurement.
{"formula": "C12H8Br2O", "space_group": "Ccc2", "property": "band gap", "method": {"name": "HSE06, without phonons or spin–orbit coupling, but for the values that name the coupling", "program": "dft", "known_error": "In our tests on crystals of molecules or rare-gas atoms, HSE06's gap was 2 to 4.6 eV narrower than our G₀W₀'s and 3.8 narrower than one measured band gap, though 0.3 above one edge of absorption."}, "notes": ["HSE06's band edges were sought on its k-mesh, at points where the ground state's bands lie at or near their edges, and where its own levels pointed to a narrower gap. So a place that symmetry doesn't fix is usually taken from those bands, and is only rough.", "Coordinates of k are in the reciprocal axes of the conventional cell."], "values": {"band_gap_eV": 4.19, "gap_type": "indirect", "valence_top_at": "near k = (0, 0, 0.43)", "conduction_bottom_at": "Γ", "least_direct_gap_eV": 4.24, "least_direct_gap_at": "Γ", "band_gap_with_spin_orbit_eV": 4.19}, "structure": {"cell": {"a": 7.286, "b": 26.495, "c": 5.613}, "sites": [["C", "8d", 0.1581, 0.15, 0], ["C", "8d", 0.1639, 0.198, 0.1001], ["C", "8d", 0.17, 0.3359, 0.437], ["C", "8d", 0.1779, 0.384, 0.3384], ["C", "8d", 0.2367, 0.1096, 0.1193], ["C", "8d", 0.2504, 0.2047, 0.3187], ["H", "8d", 0.0904, 0.1442, 0.8308], ["H", "8d", 0.1042, 0.3298, 0.6077], ["H", "8d", 0.099, 0.2293, 0.0094], ["H", "8d", 0.1176, 0.4157, 0.4313], ["O", "4c", 0.25, 0.25, 0.4397], ["Br", "8d", 0.2263, 0.045, 0.9738]], "relaxed_in": "r²SCAN+rVV10", "starting_structure": "a measured one from the Crystallography Open Database"}, "ground_state": {"method": "r²SCAN+rVV10", "program": "dft", "energy_above_hull_meV_per_atom": 232, "band_gap_eV": 3.4, "magnetic_order": "none"}, "notes_on_the_results": {"notes": ["Spin–orbit coupling doesn't change the gap in r²SCAN on this structure, and so is taken not to change HSE06's.", "The remaining notes are on the crystal's structure and ground state.", "Its volume ends 8% smaller than in the measured structure from which it began. The calculation leaves out thermal and zero-point expansion."]}, "run_times": {"this_property": ["HSE06 single point with band energies (46 atoms, 12 k-points, bands at 5 k-points): 25 s on 16 vCPUs (AMD EPYC).", "r²SCAN single point (46 atoms, 24 k-points): 23 s on 4 vCPUs (AMD EPYC).", "r²SCAN single point (46 atoms, 80 k-points): 17 s on 16 vCPUs (AMD EPYC).", "r²SCAN single point with band energies, 3 runs (46 atoms, 24 k-points): from 9 s (bands at 7 k-points) to 35 s (bands at 14 k-points) on 16 vCPUs, summing to 58 s.", "r²SCAN+SOC single point with band energies (46 atoms, 24 k-points, with a search for the band edges over many further k-points): 71 s on 16 vCPUs (AMD EPYC).", "Together these used 47 vCPU-minutes.", "Of these, the runs added for a study of the band edges with spin–orbit coupling (methods run: r²SCAN, r²SCAN+SOC) used 40 vCPU-minutes.", "A calculation may also rest on runs that weren't added for it."]}}